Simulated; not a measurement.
{"formula": "Ba3MgAg", "space_group": "Cmcm", "property": "relaxed structure and formation energy", "method": {"name": "r²SCAN", "program": "dft", "known_error": "On alloys and other crystals with few anions or none in our tests, it missed measured formation enthalpies by 0.05 eV per atom and volumes by 1.5% on average. Its competing phases and elements may have used any of our builds. Put on one zero, their energies agreed within 0.13 meV per atom in nine of ten, but about one magnetic run in fifty ended in another state."}, "notes": ["A learned potential took the relaxation's first steps, and DFT finished it. No distortion of lower symmetry was looked for, except any that an order of spins or orbitals brings, so the crystal may be unstable against one.", "In our tests the cohesive energies of 22 transition metals missed by 0.4 eV per atom on average, and a compound carries its elements' errors in proportion.", "The states at the Fermi level are averaged over about 0.1 eV.", "A label such as Ba1 counts that element's sites, in the structure's order."], "caution": "Some of these results are doubtful; see the notes after them.", "values": {"formation_energy_eV_per_atom": null, "cohesive_energy_eV_per_atom": 2.22, "band_gap_eV": 0.0, "states_at_fermi_level_per_eV_per_atom": 0.85, "unenhanced_sommerfeld_coefficient_mJ_per_K2_per_mol_of_atoms": 2.0, "density_g_per_cm3": 4.15, "volume_Å3_per_atom": 43.57, "magnetic_order": "antiferromagnetic", "kind_of_order_is_decided_in_this_method": true, "net_moment_μB_per_formula_unit": 0.0, "dimensions_of_bonding": 3, "is_polar": false, "nearest_neighbours_Å": {"Ba–Mg": 3.61, "Ba–Ag": 3.63}, "neighbours": {"Ba1": "2 Mg at 3.63 Å, 2 Ag at 3.66 Å and 9 Ba at 4.21 to 4.76 Å", "Ba2": "4 Ag at 3.68 Å, 4 Mg (2 at 3.70 and 2 at 3.72 Å) and 6 Ba (1 at 4.18, 1 at 4.21 and 4 at 4.25 Å)", "Ba3": "2 Mg at 3.61 Å, 2 Ag at 3.63 Å and 5 Ba (1 at 4.18 and 4 at 4.25 Å)", "Mg": "8 Ba at 3.61 to 3.72 Å", "Ag": "8 Ba (2 at 3.63, 2 at 3.66 and 4 at 3.68 Å) [cube]"}, "energy_above_hull_meV_per_atom": null}, "structure": {"cell": {"a": 6.015, "b": 24.159, "c": 5.997}, "sites": [["Ba", "4c", 0, 0.0752, 0.25], ["Ba", "4c", 0, 0.2497, 0.25], ["Ba", "4c", 0, 0.4226, 0.25], ["Mg", "4c", 0, 0.8403, 0.25], ["Ag", "4c", 0, 0.6617, 0.25]], "relaxed_in": "r²SCAN", "before_relaxation": {"source": "a calculated one from the Alexandria database", "space_group": "Cmcm", "cell": {"a": 6.051, "b": 23.777, "c": 6.037}, "sites": [["Ba", "4c", 0, 0.073, 0.25], ["Ba", "4c", 0, 0.2495, 0.25], ["Ba", "4c", 0, 0.4246, 0.25], ["Mg", "4c", 0, 0.8419, 0.25], ["Ag", "4c", 0, 0.6599, 0.25]]}}, "notes_on_the_results": {"notes": ["The energy above the hull has no value, since the competing phases weren't searched for spins that no one atom holds, which could lower them too. Nor were the elements, so the formation energy, which such spins could change by much of its size, has no value either.", "The spin density's absolute value adds up to 1.12 μB per formula unit, and the moments within atomic spheres, without their signs, to 0.11. Before it's relaxed, this state lies 3.5 meV per atom below the one without spin, and 3.6 on a finer k-mesh. Another pattern of the spins is too close in energy to rank, so the pattern is in doubt, and with it the bands near the Fermi level. DFT often gives a metal weak moments that the real one lacks, so this one's may not be real.", "In its magnetic order, a distortion strains the crystal by up to 0.4% and shifts atoms by up to 0.02 Å, which is averaged out in the structure that is given."]}, "run_times": {"relaxation_and_ground_state": ["The learned potential PET-MAD, first guess at the structure, which DFT may not use (10 atoms): 11 s on 4 vCPUs (AMD EPYC).", "r²SCAN single point, 8 runs (10 atoms): from 11 s (72 k-points, light settings) to 80 s (80 k-points, spin-polarised, light settings) on 4 vCPUs (AMD EPYC), summing to 3.6 min.", "r²SCAN single point, 4 runs (20 atoms, spin-polarised, light settings): from 23 s (40 k-points) to 1.8 min (36 k-points) on 16 vCPUs (AMD EPYC), summing to 4.8 min.", "r²SCAN relaxation, 3 runs (10 atoms): from 13 s (196 k-points, 2 steps) to 38 s (100 k-points, spin-polarised, 6 steps) on 16 vCPUs (AMD EPYC), summing to 88 s.", "r²SCAN single point, 2 runs (20 atoms, spin-polarised): 7.0 min (98 k-points) and 21 min (288 k-points) on 16 vCPUs (Intel Xeon).", "r²SCAN single point, 18 runs: from 38 s (10 atoms, 72 k-points, spin-polarised, light settings) to 13 min (20 atoms, 36 k-points, spin-polarised, light settings) on 4 vCPUs (Intel Xeon), summing to 58 min.", "r²SCAN relaxation (20 atoms, 98 k-points, spin-polarised, 4 steps): 7.2 min on 16 vCPUs (Intel Xeon).", "r²SCAN single point with band energies (20 atoms, 98 k-points, bands at 152 k-points, spin-polarised): 6.2 min on 16 vCPUs (Intel Xeon).", "Together these used 17 vCPU-hours."]}}